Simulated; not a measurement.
{"material": "amorphous Ti₀.₇Be₀.₃O₁.₇ on Si", "family": "amorphous insulators on silicon, germanium and other cubic channels", "design": {"channel": "Si", "host": "Ti", "guest": "Be", "share": 0.3, "nitrogen": 0}, "what": "one cell of amorphous Ti₀.₇Be₀.₃O₁.₇", "formula": "Be12Ti28O68", "method": "Quenched from the melt with the learned potential PET-MAD, which also gave the vibrations, and relaxed with its cell in r²SCAN (our DFT code). The gap with vibrations is from one snapshot, so its difference from the gap at rest is noisy. A gap is at Γ. It passes over one filled level for every 20 anions, and up to as many empty ones that are spread over fewer than ten atoms. The number of empty levels that are passed over is 1 in r²SCAN, 1 in HSE06, and in dielectric-dependent PBE0 1 at rest and 3 in the snapshot. So those four gaps may not all end on the same level. With 1 empty level passed over in each, and the same filled ones, the gaps would be 3.27, 4.49, 5.08 and 4.75 eV. Our DFT code is version 0.2.0, and VASP is version 6.6.1, in our patched build r10. PET-MAD gives forces in two ways, as the gradient of its energy and by a quicker direct prediction, which needn't agree with it. This cell was quenched with the gradient, and the glasses in the method's own check against measurements with the direct forces. The optical permittivity is from r²SCAN in VASP.", "check_against_measurements": {"summary": "This method failed its check, against internal photoemission from one group on 12 channels and photoemission from seven groups on silicon. Between channels, a change in the insulator's conduction edge over the channel's valence edge was 0.68 eV off (root mean square), where 0.5 was allowed and predicting no change gives 0.70. A change of insulator was 0.69 eV off for electrons, against 0.64, and 0.87 for holes, against 0.92. Without silica, both were about twice as far off as predicting no change. Against internal photoemission, the conduction edges of insulators other than silica lay 0.5 eV too low on silicon, on average, and 0.5 eV too high on germanium. Barriers for holes were 0.7 eV too high on average, and Al₂O₃'s and HfO₂'s on silicon 0.9 to 2.3 eV too high. Nine of the alloy channels weren't compared, SiGe among them. The channel's gap, which the barrier for electrons subtracts, is unchecked, as are the density, the permittivity and the bonds.", "properties": {}}, "caveats": ["By our own rule, a cell is partly crystallised if its cations' strongest Bragg peak is over half a perfect crystal's. Glassy ones have 0.15 to 0.4 of it, and some lie between.", "The hybrid's gaps of these glasses can miss those of real films by about 2 eV either way. Silica's is 9.9 eV against a measured 8.9 (Afanas'ev and Stesmans, 2000)."], "quench_ps": 14.7, "partly_crystallised": false, "density_g_cm3": 3.257, "optical_permittivity_zz": 4.307, "gap_ev": {"r2scan": 3.272, "hse06": 4.487, "dielectric_dependent_pbe0": 5.083, "dielectric_dependent_pbe0_with_vibrations": 4.908}, "cations": {"Be": {"anions_around": 3.583, "median_bond_angstrom": 1.591}, "Ti": {"anions_around": 5.393, "median_bond_angstrom": 1.927}}, "largest_force_left_ev_angstrom": 0.373, "structure_from_learned_potential": {"lattice_angstrom": [[11.054, 0.0, 0.0], [0.0, 11.054, 0.0], [0.0, 0.0, 11.054]], "sites_fractional": [["O", 0.9236, 0.2176, 0.125], ["O", 0.0318, 0.6319, 0.0192], ["Be", 0.5546, 0.7135, 0.0512], ["O", 0.0786, 0.8183, 0.4571], ["O", 0.4875, 0.1862, 0.4757], ["O", 0.9671, 0.1837, 0.9026], ["O", 0.4094, 0.5086, 0.7724], ["O", 0.5362, 0.7052, 0.2022], ["O", 0.7216, 0.5502, 0.3159], ["Ti", 0.0028, 0.1091, 0.756], ["O", 0.7231, 0.8757, 0.1816], ["Ti", 0.0672, 0.5699, 0.8536], ["O", 0.4167, 0.6776, 0.5822], ["Ti", 0.5497, 0.579, 0.6935], ["O", 0.0767, 0.1714, 0.3579], ["Ti", 0.9612, 0.2556, 0.4259], ["O", 0.9341, 0.6106, 0.4292], ["Ti", 0.0234, 0.5423, 0.5562], ["Ti", 0.7021, 0.3923, 0.2496], ["O", 0.0777, 0.518, 0.2389], ["O", 0.8348, 0.4714, 0.1132], ["O", 0.1797, 0.6131, 0.5364], ["Ti", 0.8506, 0.6064, 0.0271], ["Ti", 0.4943, 0.1647, 0.2851], ["Ti", 0.6701, 0.1349, 0.4965], ["Be", 0.3006, 0.1899, 0.8106], ["O", 0.8702, 0.6738, 0.1949], ["O", 0.4687, 0.9213, 0.667], ["Ti", 0.3476, 0.5459, 0.5139], ["O", 0.8879, 0.8082, 0.9876], ["Ti", 0.75, 0.9412, 0.3383], ["Ti", 0.7968, 0.6816, 0.5301], ["Ti", 0.4268, 0.5706, 0.1957], ["Be", 0.1673, 0.7591, 0.5427], ["Be", 0.4894, 0.066, 0.7044], ["O", 0.3945, 0.1807, 0.7059], ["O", 0.7552, 0.05, 0.9934], ["O", 0.8539, 0.0378, 0.7239], ["O", 0.6329, 0.0614, 0.3418], ["Be", 0.1899, 0.1124, 0.2804], ["O", 0.1849, 0.9617, 0.2715], ["O", 0.3257, 0.1783, 0.9433], ["Ti", 0.1321, 0.3197, 0.6437], ["Be", 0.4767, 0.9419, 0.0892], ["O", 0.2189, 0.5455, 0.9191], ["O", 0.0171, 0.2009, 0.6079], ["O", 0.107, 0.9878, 0.7751], ["Be", 0.6335, 0.3664, 0.8594], ["Be", 0.5413, 0.343, 0.0825], ["O", 0.051, 0.809, 0.1791], ["Ti", 0.2175, 0.8438, 0.1294], ["O", 0.335, 0.1342, 0.2964], ["O", 0.904, 0.9839, 0.3235], ["Ti", 0.0606, 0.2341, 0.0407], ["O", 0.8733, 0.3675, 0.3192], ["O", 0.172, 0.2313, 0.7731], ["O", 0.3443, 0.8404, 0.8516], ["O", 0.2716, 0.3569, 0.5521], ["Ti", 0.7411, 0.8714, 0.0014], ["Ti", 0.1669, 0.5327, 0.0993], ["O", 0.8441, 0.8032, 0.6175], ["O", 0.1762, 0.1551, 0.1339], ["O", 0.7172, 0.2464, 0.8679], ["O", 0.6982, 0.6843, 0.0372], ["O", 0.1386, 0.842, 0.9788], ["O", 0.553, 0.4627, 0.1751], ["Ti", 0.5099, 0.8651, 0.8279], ["Be", 0.383, 0.8141, 0.625], ["O", 0.5302, 0.0457, 0.8471], ["O", 0.0416, 0.395, 0.4933], ["O", 0.3191, 0.4642, 0.1081], ["O", 0.8867, 0.5422, 0.8703], ["O", 0.5477, 0.8523, 0.0087], ["Ti", 0.3453, 0.1348, 0.0939], ["O", 0.6226, 0.1235, 0.6618], ["Be", 0.8166, 0.9378, 0.6252], ["Be", 0.0193, 0.7826, 0.0378], ["O", 0.2686, 0.6879, 0.1537], ["Ti", 0.705, 0.7013, 0.2397], ["O", 0.6802, 0.2844, 0.1063], ["Ti", 0.7955, 0.2067, 0.0195], ["O", 0.0908, 0.3899, 0.0309], ["O", 0.6543, 0.6255, 0.5746], ["O", 0.0782, 0.4602, 0.7151], ["O", 0.4444, 0.2638, 0.1504], ["Ti", 0.9196, 0.5296, 0.2754], ["O", 0.8114, 0.2091, 0.4854], ["O", 0.6218, 0.2928, 0.3403], ["Ti", 0.6911, 0.0741, 0.8171], ["O", 0.5214, 0.3795, 0.9449], ["O", 0.085, 0.7075, 0.7768], ["O", 0.6978, 0.898, 0.8369], ["O", 0.2442, 0.8276, 0.6361], ["Ti", 0.0447, 0.8941, 0.3219], ["O", 0.7349, 0.7772, 0.3884], ["O", 0.4586, 0.621, 0.0066], ["Be", 0.8063, 0.5202, 0.7572], ["O", 0.3743, 0.5554, 0.3563], ["O", 0.7433, 0.983, 0.5142], ["Ti", 0.1881, 0.8445, 0.8043], ["O", 0.6718, 0.4734, 0.7721], ["O", 0.8743, 0.557, 0.6383], ["O", 0.5565, 0.7118, 0.7866], ["Ti", 0.4217, 0.2887, 0.5792], ["O", 0.4844, 0.4431, 0.566], ["O", 0.3366, 0.9514, 0.0826], ["Ti", 0.3915, 0.4975, 0.9312], ["O", 0.5095, 0.059, 0.15]]}, "structure_after_r2scan": {"lattice_angstrom": [[10.931, 0.265, 0.046], [0.265, 10.618, -0.609], [0.046, -0.609, 11.184]], "sites_fractional": [["O", 0.969, 0.1915, 0.1304], ["O", 0.0411, 0.6244, 0.0114], ["Be", 0.5713, 0.6987, 0.0272], ["O", 0.0604, 0.8651, 0.4505], ["O", 0.525, 0.2514, 0.5493], ["O", 0.9749, 0.1985, 0.9154], ["O", 0.4293, 0.4682, 0.7531], ["O", 0.5272, 0.7444, 0.1827], ["O", 0.7256, 0.5618, 0.3084], ["Ti", 0.9974, 0.1163, 0.7592], ["O", 0.733, 0.881, 0.1887], ["Ti", 0.0752, 0.556, 0.8342], ["O", 0.4189, 0.7004, 0.6071], ["Ti", 0.5412, 0.5797, 0.6744], ["O", 0.0887, 0.1388, 0.3565], ["Ti", 0.9296, 0.2261, 0.3946], ["O", 0.9295, 0.6003, 0.4192], ["Ti", 0.0173, 0.5292, 0.5449], ["Ti", 0.6766, 0.395, 0.262], ["O", 0.0827, 0.512, 0.2295], ["O", 0.8729, 0.4357, 0.0837], ["O", 0.1567, 0.6361, 0.5183], ["Ti", 0.8622, 0.5878, 0.0161], ["Ti", 0.4948, 0.1682, 0.2807], ["Ti", 0.6696, 0.1546, 0.542], ["Be", 0.2653, 0.187, 0.8105], ["O", 0.877, 0.6616, 0.1871], ["O", 0.4657, 0.9429, 0.6948], ["Ti", 0.33, 0.6066, 0.4943], ["O", 0.8774, 0.7918, 0.9896], ["Ti", 0.7456, 0.9595, 0.3536], ["Ti", 0.779, 0.6673, 0.507], ["Ti", 0.4205, 0.5983, 0.1833], ["Be", 0.1385, 0.7918, 0.5358], ["Be", 0.4837, 0.0898, 0.7529], ["O", 0.3853, 0.2038, 0.746], ["O", 0.7785, 0.0677, 0.0079], ["O", 0.8442, 0.0392, 0.741], ["O", 0.619, 0.0775, 0.3795], ["Be", 0.2269, 0.1098, 0.2897], ["O", 0.2234, 0.9517, 0.2808], ["O", 0.2617, 0.1345, 0.9315], ["Ti", 0.1113, 0.2805, 0.6082], ["Be", 0.4904, 0.8828, 0.1231], ["O", 0.2231, 0.5115, 0.9002], ["O", 0.9968, 0.1599, 0.5969], ["O", 0.0882, 0.9846, 0.7915], ["Be", 0.6511, 0.3721, 0.8551], ["Be", 0.5468, 0.3375, 0.0767], ["O", 0.0394, 0.8594, 0.1769], ["Ti", 0.2165, 0.8528, 0.1287], ["O", 0.3502, 0.1666, 0.3394], ["O", 0.8865, 0.0467, 0.3358], ["Ti", 0.1107, 0.1973, 0.037], ["O", 0.8581, 0.3502, 0.3039], ["O", 0.1429, 0.2283, 0.7588], ["O", 0.3465, 0.8226, 0.8235], ["O", 0.262, 0.2622, 0.5495], ["Ti", 0.7458, 0.9002, 0.0074], ["Ti", 0.1697, 0.5237, 0.0878], ["O", 0.8165, 0.7915, 0.6128], ["O", 0.2265, 0.1286, 0.1438], ["O", 0.7452, 0.2616, 0.885], ["O", 0.6991, 0.6328, 0.0457], ["O", 0.1317, 0.8459, 0.977], ["O", 0.5454, 0.4728, 0.173], ["Ti", 0.5182, 0.8732, 0.8342], ["Be", 0.3644, 0.8358, 0.6684], ["O", 0.5164, 0.0632, 0.896], ["O", 0.0266, 0.3658, 0.4744], ["O", 0.3345, 0.4664, 0.0891], ["O", 0.8975, 0.5268, 0.852], ["O", 0.5751, 0.8418, 0.0028], ["Ti", 0.3782, 0.0962, 0.051], ["O", 0.6197, 0.1256, 0.7053], ["Be", 0.8089, 0.9355, 0.6351], ["Be", 0.0128, 0.7947, 0.0402], ["O", 0.2551, 0.6876, 0.1451], ["Ti", 0.7075, 0.7084, 0.2255], ["O", 0.6883, 0.2861, 0.119], ["Ti", 0.8428, 0.242, 0.0379], ["O", 0.1287, 0.358, 0.0382], ["O", 0.6435, 0.5881, 0.5488], ["O", 0.0896, 0.4536, 0.6828], ["O", 0.4524, 0.2375, 0.1208], ["Ti", 0.9222, 0.514, 0.2599], ["O", 0.7944, 0.2442, 0.5], ["O", 0.5774, 0.3174, 0.3435], ["Ti", 0.7004, 0.0917, 0.8434], ["O", 0.536, 0.3737, 0.9421], ["O", 0.0884, 0.6977, 0.7703], ["O", 0.6987, 0.9094, 0.8435], ["O", 0.2237, 0.8471, 0.635], ["Ti", 0.055, 0.9558, 0.3283], ["O", 0.7278, 0.7883, 0.3853], ["O", 0.4563, 0.6271, 0.9871], ["Be", 0.8074, 0.5103, 0.7411], ["O", 0.3781, 0.6183, 0.3395], ["O", 0.757, 0.9955, 0.5259], ["Ti", 0.1802, 0.84, 0.8086], ["O", 0.677, 0.4638, 0.758], ["O", 0.8692, 0.5485, 0.6234], ["O", 0.5764, 0.7092, 0.7799], ["Ti", 0.3971, 0.321, 0.6276], ["O", 0.3985, 0.4667, 0.5335], ["O", 0.3551, 0.9134, 0.0637], ["Ti", 0.3999, 0.4851, 0.9204], ["O", 0.5068, 0.0247, 0.1703]]}, "run_times": ["r²SCAN and HSE06 on the channel's crystal in our DFT code (8 atoms): 26 s on 16 vCPUs (Intel Xeon).", "melt and quench of the insulator on the channel with PET-MAD, 10 runs (228 atoms): 713 to 1,749 s each on 16 vCPUs (AMD EPYC, Intel Xeon).", "r²SCAN relaxation of the stack in our DFT code, 10 runs (228 atoms): 120 to 302 s each on 16 vCPUs (AMD EPYC, Intel Xeon).", "melt, quench and vibrations of the glass with PET-MAD, on its energy's gradient, 6 runs (108 atoms): 2,911 to 4,713 s each on 4 vCPUs (AMD EPYC).", "r²SCAN relaxation of the glass in our DFT code, 6 runs (108 atoms): 158 to 647 s each on 16 vCPUs (AMD EPYC, Intel Xeon).", "levels of the glass in our DFT code, once with HSE06 and twice with dielectric-dependent PBE0, 6 runs (108 atoms): 266 to 341 s each on 16 vCPUs (AMD EPYC)."]}